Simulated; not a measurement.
{"fragment": "SiCl4", "formula": "SiCl4", "covered_by": "Si*, 14 in the cell, or 14.4 a nm²", "face": "CsCl-type RuSi(110)", "about": "Part of a network of reactions for the thermal atomic layer deposition of RuSi on itself. The slab was cut from the crystal at rev-vdW-DF2's lattice (a = 2.931 Å), and is 6.3 Å thick, with its lowest 50% of atoms held and Ru and Si outermost. In rev-vdW-DF2 it had the lowest surface energy of 8 endings of 5 low-index faces that aren't polar, each in its smallest cell, at chemical potentials midway between those of the film's equilibria with its two neighbouring solids. In rev-vdW-DF2's tests of this slab with Cl, CO and an adatom, a finer k-mesh than the energies' moved an energy of adsorption by up to 0.03 eV (1.5%), a wider cell (where the site was the same) by 0.02 eV (1.1%), and more held layers by 0.04 eV (2.2%), where the percentages are of those energies' mean size. The film is taken to be this form of the crystal, though it may grow in another, or be amorphous.", "method": "Plane-wave PAW DFT in our DFT code. rev-vdW-DF2 made the structures and vibrations, from starts that learned potentials proposed, and r²SCAN+rVV10, optB88-vdW and RPBE are single points on those structures. optB88-vdW is close kin to rev-vdW-DF2, so their agreement shows little. RPBE has no dispersion, so it binds large fragments too weakly, to the slab and to each other. A star marks what is adsorbed. Energies are electronic, with no zero-point energy unless they say so. PET-MAD ran with D3 dispersion. The slab is Ru32Si32, with its lowest 32 atoms held, in a cell of 0.97 nm² by 27.5 Å, with a dipole correction. Its k-mesh is 2×2 shifted for structures and 3×3 for energies, which are extrapolated from a Gaussian smearing of 0.2 eV. Each energy had a search for lower electronic states. rev-vdW-DF2's also tested for a magnet, and the other methods have spin only where it found one. In a bond or a structure the slab's atoms are marked (s) and the layer's (l), and z is from the slab's highest atom under the layer alone. Atoms count as bonded within 1.22 times the sum of their covalent radii plus 0.1 Å, and hollows of different stacking aren't told apart. Wavenumbers are with the slab held still, so by the reduced mass the stretch of a bond to one of its atoms is too low, by up to about half where that atom is much the lighter. The layer is held still too, so the stretch of a heavy atom's bond to one of its light atoms can be several times too low. The layer serves as the surface. Its atoms stay near their places in the lowest arrangement found in which all touch the slab, and none of the slab's moves by over about 1.8 Å. Each energy is taken against that layer alone. Whatever the equation names is added to the whole layer. Whether such a layer would form, or last at a process's temperature, isn't tested here.", "the_layer_alone_in_rev-vdW-DF2": {"copies_by_their_bonds": {"Si to 1 Ru and 1 Si": 10, "Si to 2 Ru and 1 Si": 4}, "contacts_of_bonding_length_between_copies": {"Si–Si": 22}}, "known_errors": ["Against 9 binding energies of H, O and small molecules on Ru, Rh and Ir, derived from measurements, the mean absolute error was 0.33 eV (29% of the mean size) in rev-vdW-DF2, 0.49 (43%) in r²SCAN+rVV10, 0.33 (29%) in optB88-vdW and 0.29 (25%) in RPBE. In rev-vdW-DF2, all of them were too strong. RPBE's error is mostly that of NH₃ and two alkanes, which it binds too weakly or not at all. In rev-vdW-DF2, 7 differences between them of over 0.2 eV (0.61 on average) were 25% off, and 100% had the right sign. So rev-vdW-DF2 missed our pass mark (0.2 eV and 25%, with differences under 50% off and 85% right in sign). Trends between faces are barely tested. No measured case had a halogen, a precursor or a large ligand, or was on Mo or a compound.", "That check is of clean faces. Among spectators only two values were checked, water's binding among O on Ru and CO's barrier to burning among O on Rh (with 0.44 of a layer, against the measured 0.5), and the mean absolute error was 0.18 eV (20% of the mean size) in rev-vdW-DF2, 0.33 (37%) in r²SCAN+rVV10, 0.18 (21%) in optB88-vdW and 0.27 (30%) in RPBE. These are too few for a pass.", "A lower arrangement may exist. A fragment that is no step's reactant has seldom had such a start.", "Of 161 random states and tops on covered faces, a search twice as long from another seed found one lower by over 0.1 eV for 29 (18%), by 1.12 eV at most, and only a higher one for 25. It found one for 1 of the 2 that had none.", "In 14 random cases with no spin in the narrower cells, VASP's r²SCAN+rVV10 gave the saddles' heights over their two ends within 0.008 eV of this program's on average (1.0% of their mean size), and 0.04 eV at worst."], "search": "The learned potential PET-MAD relaxed 112 starts, and then 96 changes to the lowest. The starts brought the free molecule down onto the layer, so a lower form may lie behind a barrier. Another learned potential relaxed the lowest again, with more starts. DFT relaxed 5 of the proposed structures.", "reaction": "SiCl4(g) → SiCl4*", "its_energy_eV": {"covered": {"rev-vdW-DF2": -0.42, "r²SCAN+rVV10": -0.44, "optB88-vdW": -0.54, "RPBE": 0.23, "range": "0.77 eV, 189% of their mean size (0.12 eV without RPBE)", "signs": "differ, but only by RPBE's"}, "clean": {"rev-vdW-DF2": -0.42, "r²SCAN+rVV10": -0.52, "optB88-vdW": -0.51, "RPBE": 0.4}}, "rise_from_the_clean_face_eV": {"rev-vdW-DF2": -0.01, "r²SCAN+rVV10": 0.08, "optB88-vdW": -0.03, "RPBE": -0.18, "range": "0.26 eV, of values near zero (0.11 eV without RPBE)", "signs": "differ, but only by RPBE's"}, "in_rev-vdW-DF2": {"bonded": "no bond to the slab", "bonded_on_the_clean_face": "no bond to the slab", "bonds_to_the_slab_Å": "none, and the nearest contact is 3.83 Å", "own_bonds_Å": {"Cl1–Si2": 2.04, "Si2–Cl3": 2.04, "Si2–Cl4": 2.04, "Si2–Cl5": 2.04}, "bader_charge_e": -0.04, "bader_charges_e": {"Cl1": -0.72, "Si2": 2.86, "Cl3": -0.73, "Cl4": -0.73, "Cl5": -0.73}, "work_function_eV": {"the_layer_alone": 4.31, "with_it": 4.26}, "wavenumbers_cm-1": "10 11 16 32 35 37 139 140 204 207 207 393 578 579 593", "structure_Å": "Cl1 0.00 0.00 8.32; Si2 0.09 0.03 6.28; Cl3 -1.75 0.49 5.53; Cl4 0.67 -1.80 5.61; Cl5 1.45 1.43 5.69"}, "run_times": ["a search for a fragment's layers with the learned potential PET-MAD (84 atoms): 1,604 s on 16 vCPUs (AMD EPYC).", "anneals by molecular dynamics, and relaxations with a learned potential, and not DFT (78 atoms): 102 s on one shared H100.", "relaxations with a learned potential, and not DFT, 2 runs (78 to 83 atoms): 2 to 18 s each on one shared H100.", "rev-vdW-DF2 relaxation of a slab in our DFT code, 9 runs (78 to 83 atoms): 53 to 255 s each on 16 vCPUs (AMD EPYC, Intel Xeon).", "rev-vdW-DF2 single point on a slab in our DFT code, with a search for lower electronic states, 4 runs (78 to 83 atoms): 35 to 604 s each on 16 vCPUs (AMD EPYC, Intel Xeon).", "a search for a fragment's poses with the learned potential PET-MAD (83 atoms): 463 s on 16 vCPUs (Intel Xeon).", "r²SCAN+rVV10 single point on a slab in our DFT code, with a search for lower electronic states, 2 runs (78 to 83 atoms): 108 to 134 s each on 16 vCPUs (AMD EPYC, Intel Xeon).", "optB88-vdW single point on a slab in our DFT code, with a search for lower electronic states, 2 runs (78 to 83 atoms): 30 to 51 s each on 16 vCPUs (AMD EPYC, Intel Xeon).", "RPBE single point on a slab in our DFT code, with a search for lower electronic states, 2 runs (78 to 83 atoms): 26 to 29 s each on 16 vCPUs (AMD EPYC).", "rev-vdW-DF2 force constants of an adsorbate by finite differences in our DFT code (83 atoms): 669 s on 16 vCPUs (Intel Xeon)."]}